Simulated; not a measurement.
{"series": "On amorphous AlOF, one Al atom takes one CH₃ after another", "what_changes": "their number", "about": "These values are gathered from the members' own records, and the series may have further members that aren't given here. A pair of members is compared in the methods that have both. The methods disagree on it if two put it in opposite orders, each by more than any stated margin, and it's otherwise too close to tell if one is within that margin. Signs are counted likewise. A percentage is null where the mean size is within the margin. Agreement between methods doesn't show that they're right.", "quantities": [{"quantity": "the energy to take up the last ligand from its acid, in eV", "methods_and_checks": ["A model of a step in thermal atomic layer etching. Materials and reagents are varied systematically, so this pair needn't be a known or workable etch. Each value is the energy of its equation's right side less the left, so a large positive one is a very unfavourable step. What isn't in square brackets is a gas. Each gas is the one written molecule, though some would condense or form dimers, as those of Al and Ga do strongly. Plane-wave PAW DFT, with no zero-point terms. Learned potentials proposed the structures, r²SCAN+rVV10 converged them, and any other method is a single point on those. RPBE has no dispersion term, so can put a state that dispersion binds, as it does a large adsorbed molecule, far too high. This sort missed our check against the temperatures at which chlorosilanes and TiCl₄ begin to etch fluoride powders, which tests only an order. Over 17 cases, the energy of an atom's whole removal from one flat face in r²SCAN+rVV10 put 28 of 38 like pairs (74%) in the measured order, where the mark was 75% and chance gives 50%. Those cases rest on seven slabs, and no other ligand or sort of surface was tested. With two or more ligands on the atom, one search alone can miss a far lower form. "], "members": [{"member": "1", "note": "[surface] + CH₄ → [Al with 1 CH₃] + HF. It starts from a rebuilt surface, 0.21 eV below the prepared one in r²SCAN+rVV10, in which the Al atom has 4 F and 2 O as neighbours. An O and an F have also traded sites about 5 Å from that atom, which gives 0.05 eV of that gain. Its own record lists a doubt.", "r²SCAN+rVV10": 2.14, "HSE06-D3(BJ)": 1.95, "rev-vdW-DF2": 2.01, "RPBE": 2.14, "ωB97M-V": 2.02}, {"member": "2", "note": "[Al with 1 CH₃] + CH₄ → [Al with 2 CH₃] + HF. It starts from a rebuilt surface, 0.21 eV below the prepared one in r²SCAN+rVV10, in which the Al atom has 4 F and 2 O as neighbours. An O and an F have also traded sites about 5 Å from that atom, which gives 0.05 eV of that gain. By a learned potential, the surface with 2 CH₃ on its Al atom and 2 F fewer is metastable by about 0.4 eV. Its own record lists a doubt.", "r²SCAN+rVV10": 2.88, "HSE06-D3(BJ)": 2.65, "rev-vdW-DF2": 2.77, "RPBE": 2.92, "ωB97M-V": 2.8}, {"member": "3", "note": "[Al with 2 CH₃] + CH₄ → [Al with 3 CH₃] + HF. It starts from a rebuilt surface, 0.21 eV below the prepared one in r²SCAN+rVV10, in which the Al atom has 4 F and 2 O as neighbours. An O and an F have also traded sites about 5 Å from that atom, which gives 0.05 eV of that gain. With 3 CH₃, 1 of the surface's own O has changed site. That state's energy includes this, on which the methods can differ much. With 3 CH₃, the Al atom has moved 3.2 Å from its place in the rebuilt surface, and is already partly removed. By a learned potential, the surface with 3 CH₃ on its Al atom and 3 F fewer is metastable by about 1.8 eV. Its own record lists a doubt.", "r²SCAN+rVV10": 4.14, "HSE06-D3(BJ)": 3.76, "rev-vdW-DF2": 3.6, "RPBE": 2.68, "ωB97M-V": 4.06}], "agreement": {"margin": 0.03, "all methods but RPBE": {"on_each_member's_sign": {"agree": 3, "disagree": 0}, "on_each_pair's_order": {"agree": 3, "disagree": 0}}, "all methods": {"on_each_member's_sign": {"agree": 3, "disagree": 0}, "on_each_pair's_order": {"agree": 2, "disagree": 1}}, "HSE06-D3(BJ) against r²SCAN+rVV10": {"on_each_member's_sign": {"agree": 3, "disagree": 0}, "on_each_pair's_order": {"agree": 3, "disagree": 0}, "mean_difference": -0.267, "mean_absolute_difference_as_percent_of_the_mean_size": 8.7, "mean_absolute_difference_in_changes_between_members_as_percent_of_their_mean_size": 9.5}, "rev-vdW-DF2 against r²SCAN+rVV10": {"on_each_member's_sign": {"agree": 3, "disagree": 0}, "on_each_pair's_order": {"agree": 3, "disagree": 0}, "mean_difference": -0.26, "mean_absolute_difference_as_percent_of_the_mean_size": 8.5, "mean_absolute_difference_in_changes_between_members_as_percent_of_their_mean_size": 21.5}, "ωB97M-V against r²SCAN+rVV10": {"on_each_member's_sign": {"agree": 3, "disagree": 0}, "on_each_pair's_order": {"agree": 3, "disagree": 0}, "mean_difference": -0.0933, "mean_absolute_difference_as_percent_of_the_mean_size": 3.1, "mean_absolute_difference_in_changes_between_members_as_percent_of_their_mean_size": 2.0}, "RPBE against r²SCAN+rVV10": {"on_each_member's_sign": {"agree": 3, "disagree": 0}, "on_each_pair's_order": {"agree": 2, "disagree": 1}, "mean_difference": -0.473, "mean_absolute_difference_as_percent_of_the_mean_size": 16.4, "mean_absolute_difference_in_changes_between_members_as_percent_of_their_mean_size": 75.0}}}, {"quantity": "the energy for the atom to leave with its ligands, in eV", "methods_and_checks": ["A model of a step in thermal atomic layer etching. Materials and reagents are varied systematically, so this pair needn't be a known or workable etch. Each value is the energy of its equation's right side less the left, so a large positive one is a very unfavourable step. What isn't in square brackets is a gas. Each gas is the one written molecule, though some would condense or form dimers, as those of Al and Ga do strongly. Plane-wave PAW DFT, with no zero-point terms. Learned potentials proposed the structures, r²SCAN+rVV10 converged them, and any other method is a single point on those. RPBE has no dispersion term, so can put a state that dispersion binds, as it does a large adsorbed molecule, far too high. This sort missed our check against the temperatures at which chlorosilanes and TiCl₄ begin to etch fluoride powders, which tests only an order. Over 17 cases, the energy of an atom's whole removal from one flat face in r²SCAN+rVV10 put 28 of 38 like pairs (74%) in the measured order, where the mark was 75% and chance gives 50%. Those cases rest on seven slabs, and no other ligand or sort of surface was tested. With two or more ligands on the atom, one search alone can miss a far lower form. "], "members": [{"member": "1", "note": "[Al with 1 CH₃] → [vacancy] + AlF₂(CH₃). It starts from a rebuilt surface, 0.21 eV below the prepared one in r²SCAN+rVV10, in which the Al atom has 4 F and 2 O as neighbours. An O and an F have also traded sites about 5 Å from that atom, which gives 0.05 eV of that gain. Around the vacancy, 1 of the surface's own O has changed site. That state's energy includes this, on which the methods can differ much. In r²SCAN+rVV10 the vacancy can heal by 0.8 eV. Its own record lists a doubt.", "r²SCAN+rVV10": 5.19, "HSE06-D3(BJ)": 4.92, "rev-vdW-DF2": 4.25, "RPBE": 2.29, "ωB97M-V": 5.08}, {"member": "2", "note": "[Al with 2 CH₃] → [vacancy] + AlF(CH₃)₂. It starts from a rebuilt surface, 0.21 eV below the prepared one in r²SCAN+rVV10, in which the Al atom has 4 F and 2 O as neighbours. An O and an F have also traded sites about 5 Å from that atom, which gives 0.05 eV of that gain. Around the vacancy, 1 of the surface's own O has changed site. That state's energy includes this, on which the methods can differ much. By a learned potential, the surface with 2 CH₃ on its Al atom and 2 F fewer is metastable by about 0.4 eV. In r²SCAN+rVV10 the vacancy can heal by 0.8 eV. Its own record lists a doubt.", "r²SCAN+rVV10": 4.35, "HSE06-D3(BJ)": 4.18, "rev-vdW-DF2": 3.44, "RPBE": 1.28, "ωB97M-V": 4.26}, {"member": "3", "note": "[Al with 3 CH₃] → [vacancy] + Al(CH₃)₃. It starts from a rebuilt surface, 0.21 eV below the prepared one in r²SCAN+rVV10, in which the Al atom has 4 F and 2 O as neighbours. An O and an F have also traded sites about 5 Å from that atom, which gives 0.05 eV of that gain. With 3 CH₃, 1 of the surface's own O has changed site. That state's energy includes this, on which the methods can differ much. With 3 CH₃, the Al atom has moved 3.2 Å from its place in the rebuilt surface, and is already partly removed. Around the vacancy, 1 of the surface's own O has changed site. That state's energy includes this, on which the methods can differ much. By a learned potential, the surface with 3 CH₃ on its Al atom and 3 F fewer is metastable by about 1.8 eV. In r²SCAN+rVV10 the vacancy can heal by 0.8 eV. Its own record lists a doubt.", "r²SCAN+rVV10": 2.38, "HSE06-D3(BJ)": 2.45, "rev-vdW-DF2": 1.95, "RPBE": 0.67, "ωB97M-V": 2.31}], "agreement": {"margin": 0.03, "all methods but RPBE": {"on_each_member's_sign": {"agree": 3, "disagree": 0}, "on_each_pair's_order": {"agree": 3, "disagree": 0}}, "all methods": {"on_each_member's_sign": {"agree": 3, "disagree": 0}, "on_each_pair's_order": {"agree": 3, "disagree": 0}}, "HSE06-D3(BJ) against r²SCAN+rVV10": {"on_each_member's_sign": {"agree": 3, "disagree": 0}, "on_each_pair's_order": {"agree": 3, "disagree": 0}, "mean_difference": -0.123, "mean_absolute_difference_as_percent_of_the_mean_size": 4.3, "mean_absolute_difference_in_changes_between_members_as_percent_of_their_mean_size": 12.1}, "rev-vdW-DF2 against r²SCAN+rVV10": {"on_each_member's_sign": {"agree": 3, "disagree": 0}, "on_each_pair's_order": {"agree": 3, "disagree": 0}, "mean_difference": -0.76, "mean_absolute_difference_as_percent_of_the_mean_size": 19.1, "mean_absolute_difference_in_changes_between_members_as_percent_of_their_mean_size": 18.1}, "ωB97M-V against r²SCAN+rVV10": {"on_each_member's_sign": {"agree": 3, "disagree": 0}, "on_each_pair's_order": {"agree": 3, "disagree": 0}, "mean_difference": -0.09, "mean_absolute_difference_as_percent_of_the_mean_size": 2.3, "mean_absolute_difference_in_changes_between_members_as_percent_of_their_mean_size": 1.4}, "RPBE against r²SCAN+rVV10": {"on_each_member's_sign": {"agree": 3, "disagree": 0}, "on_each_pair's_order": {"agree": 3, "disagree": 0}, "mean_difference": -2.56, "mean_absolute_difference_as_percent_of_the_mean_size": 64.4, "mean_absolute_difference_in_changes_between_members_as_percent_of_their_mean_size": 48.4}}}, {"quantity": "the energy of the whole removal from this site, in eV", "methods_and_checks": ["A model of a step in thermal atomic layer etching. Materials and reagents are varied systematically, so this pair needn't be a known or workable etch. Each value is the energy of its equation's right side less the left, so a large positive one is a very unfavourable step. What isn't in square brackets is a gas. Each gas is the one written molecule, though some would condense or form dimers, as those of Al and Ga do strongly. Plane-wave PAW DFT, with no zero-point terms. Learned potentials proposed the structures, r²SCAN+rVV10 converged them, and any other method is a single point on those. RPBE has no dispersion term, so can put a state that dispersion binds, as it does a large adsorbed molecule, far too high. This sort missed our check against the temperatures at which chlorosilanes and TiCl₄ begin to etch fluoride powders, which tests only an order. Over 17 cases, the energy of an atom's whole removal from one flat face in r²SCAN+rVV10 put 28 of 38 like pairs (74%) in the measured order, where the mark was 75% and chance gives 50%. Those cases rest on seven slabs, and no other ligand or sort of surface was tested. With two or more ligands on the atom, one search alone can miss a far lower form. "], "members": [{"member": "1", "note": "[surface] + CH₄ → [vacancy] + AlF₂(CH₃) + HF. It starts from a rebuilt surface, 0.21 eV below the prepared one in r²SCAN+rVV10, in which the Al atom has 4 F and 2 O as neighbours. An O and an F have also traded sites about 5 Å from that atom, which gives 0.05 eV of that gain. Around the vacancy, 1 of the surface's own O has changed site. That state's energy includes this, on which the methods can differ much. In r²SCAN+rVV10 the vacancy can heal by 0.8 eV. Its own record lists a doubt.", "r²SCAN+rVV10": 7.33, "HSE06-D3(BJ)": 6.87, "rev-vdW-DF2": 6.26, "RPBE": 4.42, "ωB97M-V": 7.1}, {"member": "2", "note": "[surface] + 2 CH₄ → [vacancy] + AlF(CH₃)₂ + 2 HF. It starts from a rebuilt surface, 0.21 eV below the prepared one in r²SCAN+rVV10, in which the Al atom has 4 F and 2 O as neighbours. An O and an F have also traded sites about 5 Å from that atom, which gives 0.05 eV of that gain. Around the vacancy, 1 of the surface's own O has changed site. That state's energy includes this, on which the methods can differ much. In r²SCAN+rVV10 the vacancy can heal by 0.8 eV. Its own record lists a doubt.", "r²SCAN+rVV10": 9.37, "HSE06-D3(BJ)": 8.77, "rev-vdW-DF2": 8.22, "RPBE": 6.34, "ωB97M-V": 9.08}, {"member": "3", "note": "[surface] + 3 CH₄ → [vacancy] + Al(CH₃)₃ + 3 HF. It starts from a rebuilt surface, 0.21 eV below the prepared one in r²SCAN+rVV10, in which the Al atom has 4 F and 2 O as neighbours. An O and an F have also traded sites about 5 Å from that atom, which gives 0.05 eV of that gain. Around the vacancy, 1 of the surface's own O has changed site. That state's energy includes this, on which the methods can differ much. In r²SCAN+rVV10 the vacancy can heal by 0.8 eV. Its own record lists a doubt.", "r²SCAN+rVV10": 11.54, "HSE06-D3(BJ)": 10.81, "rev-vdW-DF2": 10.32, "RPBE": 8.4, "ωB97M-V": 11.19}], "agreement": {"margin": 0.03, "all methods but RPBE": {"on_each_member's_sign": {"agree": 3, "disagree": 0}, "on_each_pair's_order": {"agree": 3, "disagree": 0}}, "all methods": {"on_each_member's_sign": {"agree": 3, "disagree": 0}, "on_each_pair's_order": {"agree": 3, "disagree": 0}}, "HSE06-D3(BJ) against r²SCAN+rVV10": {"on_each_member's_sign": {"agree": 3, "disagree": 0}, "on_each_pair's_order": {"agree": 3, "disagree": 0}, "mean_difference": -0.597, "mean_absolute_difference_as_percent_of_the_mean_size": 6.3, "mean_absolute_difference_in_changes_between_members_as_percent_of_their_mean_size": 6.4}, "rev-vdW-DF2 against r²SCAN+rVV10": {"on_each_member's_sign": {"agree": 3, "disagree": 0}, "on_each_pair's_order": {"agree": 3, "disagree": 0}, "mean_difference": -1.15, "mean_absolute_difference_as_percent_of_the_mean_size": 12.2, "mean_absolute_difference_in_changes_between_members_as_percent_of_their_mean_size": 3.6}, "ωB97M-V against r²SCAN+rVV10": {"on_each_member's_sign": {"agree": 3, "disagree": 0}, "on_each_pair's_order": {"agree": 3, "disagree": 0}, "mean_difference": -0.29, "mean_absolute_difference_as_percent_of_the_mean_size": 3.1, "mean_absolute_difference_in_changes_between_members_as_percent_of_their_mean_size": 2.9}, "RPBE against r²SCAN+rVV10": {"on_each_member's_sign": {"agree": 3, "disagree": 0}, "on_each_pair's_order": {"agree": 3, "disagree": 0}, "mean_difference": -3.03, "mean_absolute_difference_as_percent_of_the_mean_size": 32.2, "mean_absolute_difference_in_changes_between_members_as_percent_of_their_mean_size": 5.5}}}, {"quantity": "the energy to take up the last ligand from another reagent, in eV", "methods_and_checks": ["A model of a step in thermal atomic layer etching. Materials and reagents are varied systematically, so this pair needn't be a known or workable etch. Each value is the energy of its equation's right side less the left, so a large positive one is a very unfavourable step. What isn't in square brackets is a gas. Each gas is the one written molecule, though some would condense or form dimers, as those of Al and Ga do strongly. Plane-wave PAW DFT, with no zero-point terms. Learned potentials proposed the structures, r²SCAN+rVV10 converged them, and any other method is a single point on those. RPBE has no dispersion term, so can put a state that dispersion binds, as it does a large adsorbed molecule, far too high. This sort missed our check against the temperatures at which chlorosilanes and TiCl₄ begin to etch fluoride powders, which tests only an order. Over 17 cases, the energy of an atom's whole removal from one flat face in r²SCAN+rVV10 put 28 of 38 like pairs (74%) in the measured order, where the mark was 75% and chance gives 50%. Those cases rest on seven slabs, and no other ligand or sort of surface was tested. With two or more ligands on the atom, one search alone can miss a far lower form. "], "members": [{"member": "1", "note": "[surface] + Al(CH₃)₃ → [Al with 1 CH₃] + AlF(CH₃)₂. It starts from a rebuilt surface, 0.21 eV below the prepared one in r²SCAN+rVV10, in which the Al atom has 4 F and 2 O as neighbours. An O and an F have also traded sites about 5 Å from that atom, which gives 0.05 eV of that gain. Its own record lists a doubt.", "r²SCAN+rVV10": -0.03, "HSE06-D3(BJ)": -0.09, "rev-vdW-DF2": -0.1, "RPBE": 0.08, "ωB97M-V": -0.09}, {"member": "2", "note": "[Al with 1 CH₃] + Al(CH₃)₃ → [Al with 2 CH₃] + AlF(CH₃)₂. It starts from a rebuilt surface, 0.21 eV below the prepared one in r²SCAN+rVV10, in which the Al atom has 4 F and 2 O as neighbours. An O and an F have also traded sites about 5 Å from that atom, which gives 0.05 eV of that gain. By a learned potential, the surface with 2 CH₃ on its Al atom and 2 F fewer is metastable by about 0.4 eV. Its own record lists a doubt.", "r²SCAN+rVV10": 0.71, "HSE06-D3(BJ)": 0.61, "rev-vdW-DF2": 0.67, "RPBE": 0.86, "ωB97M-V": 0.69}, {"member": "3", "note": "[Al with 2 CH₃] + Al(CH₃)₃ → [Al with 3 CH₃] + AlF(CH₃)₂. It starts from a rebuilt surface, 0.21 eV below the prepared one in r²SCAN+rVV10, in which the Al atom has 4 F and 2 O as neighbours. An O and an F have also traded sites about 5 Å from that atom, which gives 0.05 eV of that gain. With 3 CH₃, 1 of the surface's own O has changed site. That state's energy includes this, on which the methods can differ much. With 3 CH₃, the Al atom has moved 3.2 Å from its place in the rebuilt surface, and is already partly removed. By a learned potential, the surface with 3 CH₃ on its Al atom and 3 F fewer is metastable by about 1.8 eV. Its own record lists a doubt.", "r²SCAN+rVV10": 1.97, "HSE06-D3(BJ)": 1.72, "rev-vdW-DF2": 1.49, "RPBE": 0.62, "ωB97M-V": 1.95}], "agreement": {"margin": 0.03, "all methods but RPBE": {"on_each_member's_sign": {"agree": 2, "disagree": 0, "too_close_to_tell": 1}, "on_each_pair's_order": {"agree": 3, "disagree": 0}}, "all methods": {"on_each_member's_sign": {"agree": 2, "disagree": 1}, "on_each_pair's_order": {"agree": 2, "disagree": 1}}, "HSE06-D3(BJ) against r²SCAN+rVV10": {"on_each_member's_sign": {"agree": 2, "disagree": 0, "too_close_to_tell": 1}, "on_each_pair's_order": {"agree": 3, "disagree": 0}, "mean_difference": -0.137, "mean_absolute_difference_as_percent_of_the_mean_size": 15.1, "mean_absolute_difference_in_changes_between_members_as_percent_of_their_mean_size": 9.5}, "rev-vdW-DF2 against r²SCAN+rVV10": {"on_each_member's_sign": {"agree": 2, "disagree": 0, "too_close_to_tell": 1}, "on_each_pair's_order": {"agree": 3, "disagree": 0}, "mean_difference": -0.197, "mean_absolute_difference_as_percent_of_the_mean_size": 21.8, "mean_absolute_difference_in_changes_between_members_as_percent_of_their_mean_size": 22.0}, "ωB97M-V against r²SCAN+rVV10": {"on_each_member's_sign": {"agree": 2, "disagree": 0, "too_close_to_tell": 1}, "on_each_pair's_order": {"agree": 3, "disagree": 0}, "mean_difference": -0.0333, "mean_absolute_difference_as_percent_of_the_mean_size": 3.7, "mean_absolute_difference_in_changes_between_members_as_percent_of_their_mean_size": 2.0}, "RPBE against r²SCAN+rVV10": {"on_each_member's_sign": {"agree": 2, "disagree": 0, "too_close_to_tell": 1}, "on_each_pair's_order": {"agree": 2, "disagree": 1}, "mean_difference": -0.363, "mean_absolute_difference_as_percent_of_the_mean_size": 59.4, "mean_absolute_difference_in_changes_between_members_as_percent_of_their_mean_size": 75.0}}}, {"quantity": "the energy of the whole removal from this site by that reagent, in eV", "methods_and_checks": ["A model of a step in thermal atomic layer etching. Materials and reagents are varied systematically, so this pair needn't be a known or workable etch. Each value is the energy of its equation's right side less the left, so a large positive one is a very unfavourable step. What isn't in square brackets is a gas. Each gas is the one written molecule, though some would condense or form dimers, as those of Al and Ga do strongly. Plane-wave PAW DFT, with no zero-point terms. Learned potentials proposed the structures, r²SCAN+rVV10 converged them, and any other method is a single point on those. RPBE has no dispersion term, so can put a state that dispersion binds, as it does a large adsorbed molecule, far too high. This sort missed our check against the temperatures at which chlorosilanes and TiCl₄ begin to etch fluoride powders, which tests only an order. Over 17 cases, the energy of an atom's whole removal from one flat face in r²SCAN+rVV10 put 28 of 38 like pairs (74%) in the measured order, where the mark was 75% and chance gives 50%. Those cases rest on seven slabs, and no other ligand or sort of surface was tested. With two or more ligands on the atom, one search alone can miss a far lower form. "], "members": [{"member": "1", "note": "[surface] + Al(CH₃)₃ → [vacancy] + AlF₂(CH₃) + AlF(CH₃)₂. It starts from a rebuilt surface, 0.21 eV below the prepared one in r²SCAN+rVV10, in which the Al atom has 4 F and 2 O as neighbours. An O and an F have also traded sites about 5 Å from that atom, which gives 0.05 eV of that gain. Around the vacancy, 1 of the surface's own O has changed site. That state's energy includes this, on which the methods can differ much. In r²SCAN+rVV10 the vacancy can heal by 0.8 eV. Its own record lists a doubt.", "r²SCAN+rVV10": 5.16, "HSE06-D3(BJ)": 4.83, "rev-vdW-DF2": 4.16, "RPBE": 2.36, "ωB97M-V": 4.99}, {"member": "2", "note": "[surface] + 2 Al(CH₃)₃ → [vacancy] + 3 AlF(CH₃)₂. It starts from a rebuilt surface, 0.21 eV below the prepared one in r²SCAN+rVV10, in which the Al atom has 4 F and 2 O as neighbours. An O and an F have also traded sites about 5 Å from that atom, which gives 0.05 eV of that gain. Around the vacancy, 1 of the surface's own O has changed site. That state's energy includes this, on which the methods can differ much. In r²SCAN+rVV10 the vacancy can heal by 0.8 eV. Its own record lists a doubt.", "r²SCAN+rVV10": 5.03, "HSE06-D3(BJ)": 4.7, "rev-vdW-DF2": 4.01, "RPBE": 2.22, "ωB97M-V": 4.85}, {"member": "3", "note": "[surface] + 2 Al(CH₃)₃ → [vacancy] + 3 AlF(CH₃)₂. It starts from a rebuilt surface, 0.21 eV below the prepared one in r²SCAN+rVV10, in which the Al atom has 4 F and 2 O as neighbours. An O and an F have also traded sites about 5 Å from that atom, which gives 0.05 eV of that gain. Around the vacancy, 1 of the surface's own O has changed site. That state's energy includes this, on which the methods can differ much. In r²SCAN+rVV10 the vacancy can heal by 0.8 eV. Its own record lists a doubt.", "r²SCAN+rVV10": 5.03, "HSE06-D3(BJ)": 4.7, "rev-vdW-DF2": 4.01, "RPBE": 2.22, "ωB97M-V": 4.85}], "agreement": {"margin": 0.03, "all methods but RPBE": {"on_each_member's_sign": {"agree": 3, "disagree": 0}, "on_each_pair's_order": {"agree": 2, "disagree": 0, "too_close_to_tell": 1}}, "all methods": {"on_each_member's_sign": {"agree": 3, "disagree": 0}, "on_each_pair's_order": {"agree": 2, "disagree": 0, "too_close_to_tell": 1}}, "HSE06-D3(BJ) against r²SCAN+rVV10": {"on_each_member's_sign": {"agree": 3, "disagree": 0}, "on_each_pair's_order": {"agree": 2, "disagree": 0, "too_close_to_tell": 1}, "mean_difference": -0.33, "mean_absolute_difference_as_percent_of_the_mean_size": 6.5, "mean_absolute_difference_in_changes_between_members_as_percent_of_their_mean_size": 0.0}, "rev-vdW-DF2 against r²SCAN+rVV10": {"on_each_member's_sign": {"agree": 3, "disagree": 0}, "on_each_pair's_order": {"agree": 2, "disagree": 0, "too_close_to_tell": 1}, "mean_difference": -1.01, "mean_absolute_difference_as_percent_of_the_mean_size": 20.0, "mean_absolute_difference_in_changes_between_members_as_percent_of_their_mean_size": 15.4}, "ωB97M-V against r²SCAN+rVV10": {"on_each_member's_sign": {"agree": 3, "disagree": 0}, "on_each_pair's_order": {"agree": 2, "disagree": 0, "too_close_to_tell": 1}, "mean_difference": -0.177, "mean_absolute_difference_as_percent_of_the_mean_size": 3.5, "mean_absolute_difference_in_changes_between_members_as_percent_of_their_mean_size": 7.7}, "RPBE against r²SCAN+rVV10": {"on_each_member's_sign": {"agree": 3, "disagree": 0}, "on_each_pair's_order": {"agree": 2, "disagree": 0, "too_close_to_tell": 1}, "mean_difference": -2.81, "mean_absolute_difference_as_percent_of_the_mean_size": 55.3, "mean_absolute_difference_in_changes_between_members_as_percent_of_their_mean_size": 7.7}}}]}